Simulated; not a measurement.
{"formula": "Ba2NiIrGa6", "space_group": "R-3m", "property": "relaxed structure and formation energy", "method": {"name": "r²SCAN", "program": "dft", "known_error": "On alloys and other crystals with few anions or none in our tests, it missed measured formation enthalpies by 0.05 eV per atom and volumes by 1.5% on average. Its competing phases and elements may have used any of our builds. Put on one zero, their energies agreed within 0.13 meV per atom in nine of ten, but about one magnetic run in fifty ended in another state."}, "notes": ["A learned potential took the relaxation's first steps, and DFT finished it. No distortion of lower symmetry was looked for, except any that an order of spins or orbitals brings, so the crystal may be unstable against one.", "The values with spin–orbit coupling rest on a further run, with no atom moved. All the others leave it out.", "The hull is built from a list of measured and predicted phases of these elements, in the same method. Most of those were relaxed by a learned potential and then loosely by DFT, which in a few left the potential's cell as it was.", "In our tests the cohesive energies of 22 transition metals missed by 0.4 eV per atom on average, and a compound carries its elements' errors in proportion.", "The states at the Fermi level are averaged over about 0.1 eV.", "Our list of phases has no other structure of this formula, so none was compared."], "structure": {"cell": {"a": 6.598, "c": 17.128}, "sites": [["Ba", "6c", 0, 0, 0.2857], ["Ni", "3a", 0, 0, 0], ["Ir", "3b", 0, 0, 0.5], ["Ga", "18h", 0.1368, 0.8632, 0.1069]], "relaxed_in": "r²SCAN", "before_relaxation": {"source": "a calculated one from the Alexandria database", "space_group": "R-3m", "cell": {"a": 6.682, "c": 17.278}, "sites": [["Ba", "6c", 0, 0, 0.2844], ["Ni", "3a", 0, 0, 0], ["Ir", "3b", 0, 0, 0.5], ["Ga", "18h", 0.1381, 0.8619, 0.1058]]}}, "values": {"formation_energy_eV_per_atom": -0.516, "energy_above_hull_meV_per_atom": 39, "cohesive_energy_eV_per_atom": 3.8, "band_gap_eV": 0.0, "states_at_fermi_level_per_eV_per_atom": 0.43, "unenhanced_sommerfeld_coefficient_mJ_per_K2_per_mol_of_atoms": 1.01, "density_g_per_cm3": 7.28, "volume_Å3_per_atom": 21.52, "magnetic_order": "none", "formation_energy_with_spin_orbit_eV_per_atom": -0.514, "band_gap_with_spin_orbit_eV": 0.0, "states_at_fermi_level_with_spin_orbit_per_eV_per_atom": 0.46, "dimensions_of_bonding": 3, "is_polar": false, "nearest_neighbours_Å": {"Ni–Ga": 2.41, "Ir–Ga": 2.47, "Ba–Ga": 3.44}, "neighbours": {"Ba": "12 Ga (3 at 3.44 and 9 at 3.47 Å), 1 Ir at 3.67 Å, 3 Ni at 3.90 Å and 3 Ba at 4.14 Å", "Ni": "6 Ga at 2.41 Å", "Ir": "6 Ga at 2.47 Å and 2 Ba at 3.67 Å", "Ga": "1 Ni at 2.41 Å, 1 Ir at 2.47 Å, 4 Ga (2 at 2.71 and 2 at 3.04 Å) and 4 Ba (1 at 3.44 and 3 at 3.47 Å)"}, "lowest_mixture_of_other_formulas": [{"formula": "BaGa2", "space_group": "P6/mmm", "share_of_atoms": 0.45, "formation_energy_eV_per_atom": -0.577, "structure_is_from": "the Materials Project"}, {"formula": "BaIr2Ga3", "space_group": "Cmcm", "share_of_atoms": 0.3, "formation_energy_eV_per_atom": -0.632, "structure_is_from": "OQMD"}, {"formula": "Ni2Ga3", "space_group": "P-3m1", "share_of_atoms": 0.25, "formation_energy_eV_per_atom": -0.426, "structure_is_from": "the Materials Project"}], "energy_above_that_mixture_meV_per_atom": 39}, "notes_on_the_results": {"notes": ["The formation energy is relative to bcc Ba, ferromagnetic fcc Ni, fcc Ir and α-Ga.", "No lower state came from starting with parallel or opposed spins."]}, "run_times": {"relaxation_and_ground_state": ["The learned potential PET-OMat, first guess at the structure, which DFT may not use (10 atoms): 8 s on 4 vCPUs (AMD EPYC).", "r²SCAN single point, 6 runs (10 atoms): from 7 s (162 k-points, light settings) to 16 s (162 k-points, spin-polarised, light settings) on 4 vCPUs (AMD EPYC), summing to 71 s.", "r²SCAN single point, 3 runs (20 atoms, spin-polarised, light settings): from 11 s (81 k-points) to 30 s (100 k-points) on 16 vCPUs (AMD EPYC), summing to 62 s.", "r²SCAN relaxation (10 atoms, 6×6×6 k-mesh, 5 steps): 9 s on 16 vCPUs (AMD EPYC).", "r²SCAN single point with band energies (10 atoms, 6×6×6 k-mesh, bands at 111 k-points): 12 s on 16 vCPUs (AMD EPYC).", "r²SCAN single point with density of states (10 atoms, 108 k-points, 864-point k-mesh for the density of states): 12 s on 16 vCPUs (AMD EPYC).", "r²SCAN+SOC single point with density of states (10 atoms, 108 k-points, 864-point k-mesh for the density of states): 22 s on 16 vCPUs (AMD EPYC).", "Together these used 36 vCPU-minutes."]}}